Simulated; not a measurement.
{"formula": "Zr5FeRu4", "space_group": "P4/mmm", "property": "magnetocrystalline anisotropy and orbital moments", "method": {"name": "r²SCAN with spin–orbit coupling, in the projected form, by second variation, summed by tetrahedra", "program": "dft", "known_error": "On 20 ferromagnetic metals in our tests, given their measured structures and orders, it had the measured easy direction for 16 and the anisotropy constant within a factor of two for 10, but another order can reverse its sign. r²SCAN has no unique form for spins that can tilt. On 60 random magnets with small cells, in the DFT code but with smearing, older PAW data and coarser k-meshes, the spin–orbit part in its multicollinear form, which we trust less, differed from the projected form's by a median of 21%, and had the other sign for 6. In the projected form, second variation came within 10% of self-consistent runs for 56 of the 58 of those that had both."}, "notes": ["The anisotropy is for 0 K, and includes the dipolar energy. We haven't tested the orbital moments against measurements.", "An element's sites are numbered as they come in the structure.", "The remaining notes are on the crystal's structure and ground state.", "r²SCAN puts the magnetic metals Cr, Fe and Co too low in energy beside many of their compounds, so one that has been made can seem unstable, most of all where that element is among its competing phases.", "r²SCAN can give a metal moments that are too large, or that the real one lacks, and can choose the wrong order."], "values": {"anisotropy_constant_MJ_per_m3": -0.037, "anisotropy_energy_meV_per_magnetic_atom": -0.04, "easy_plane_at_right_angles_to": "c", "direction_is_clear_of_the_k_point_error": true, "orbital_moments_μB": {"spins along c": {"Zr3": -0.008, "Fe": 0.027}, "spins along a": {"Zr3": -0.011, "Fe": 0.024}}}, "structure": {"cell": {"a": 3.249, "c": 16.21}, "sites": [["Zr", "1a", 0, 0, 0], ["Zr", "2g", 0, 0, 0.2021], ["Zr", "2g", 0, 0, 0.4037], ["Fe", "1d", 0.5, 0.5, 0.5], ["Ru", "2h", 0.5, 0.5, 0.1007], ["Ru", "2h", 0.5, 0.5, 0.3014]], "relaxed_in": "r²SCAN", "starting_structure": "a calculated one from the Alexandria database"}, "ground_state": {"method": "r²SCAN", "program": "dft", "energy_above_hull_meV_per_atom": 22, "magnetic_order": "antiferromagnetic"}, "notes_on_the_results": {"notes": ["In the calculated order, spins are parallel out to 14.53 Å, and opposed in all of the Fe–Fe pairs at 16.21 Å and in none at 16.25 Å. The real crystal's pattern can be another.", "Spin–orbit coupling is added to the collinear state by second variation. In r²SCAN the spin moments within atomic spheres are Zr3 ±0.23, Fe ±1.50 μB.", "The spins lie in the plane at right angles to c. Along c they cost 0.0398 meV per magnetic atom more, so K = −0.0373 MJ/m³, to within about 0.0021 from the k-points and how they are summed.", "In meV per magnetic atom, the energy along a less that along c is made of −0.0368 from spin–orbit coupling in second variation with smearing, +0.0045 from removing the smearing and −0.0076 from the dipolar fields between the atoms (without a sample's shape). Half the change in each element's spin–orbit energy is Zr −0.0252, Fe +0.0043, Ru −0.0132. That splits what two elements cause together equally between them, and would add up to the first part if second order were exact.", "Orbital moments are means over a site's atoms, projected on orthogonalised (Löwdin) atomic orbitals, in second variation, and positive where parallel to the atom's spin.", "The dipolar part is summed over the spin density of the run without spin–orbit coupling. It leaves out each atom's field on itself, taking an atom to be all the points that lie nearest to it. With touching spheres as the atoms, it would be −0.0062 meV per magnetic atom, in place of −0.0076.", "In its projected form, r²SCAN sees the spin density only along the direction that is being tested, so a tilt of the spins away from that direction has no exchange field.", "The finest k-mesh has 1,296 points. The directions' energies are summed on it by tetrahedra, which have no smearing but converge more slowly with the k-mesh. The density, the spin and orbital moments and the elements' shares have a Gaussian smearing of 0.1 eV. The PAW data and the cutoff, of 561 eV, are the defaults of the DFT code."]}, "run_times": {"this_property": ["r²SCAN single point (20 atoms, 162 k-points, spin-polarised): 1.9 min on 8 vCPUs (Intel Xeon).", "NumPy and SciPy, dipolar sum over the spin density: 16 s on 8 vCPUs (Intel Xeon).", "r²SCAN single point with force-theorem magnetic anisotropy, continued from the converged state, 2 runs (20 atoms, 162 k-points, spin-polarised): 3.5 min and 9.7 min (1,296-point k-mesh for the non-self-consistent bands) on 8 vCPUs (Intel Xeon).", "Together these used 2.0 vCPU-hours."]}}